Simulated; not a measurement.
{"material": "Be(0001) on AlF₃(11−20) (rhombohedral trifluoride structure)", "family": "metal films on ceramics with which they would react", "design": {"metal": "Be(0001)", "substrate": "AlF3(11-20)"}, "interface": "Be(0001) on AlF₃(11−20) (rhombohedral trifluoride structure)", "metal_structure": "hcp", "model": "A clean film on a clean face, at 0 K. It is strained to a common cell with at least six of its atoms to a layer, and never to a smaller one or a multiple of that, even where the two lattices match, so it usually meets the face at many different sites. The work of adhesion is the work to part them, or twice the metal's surface energy if that is less. The contact angle follows from it by the Young–Dupré equation.", "method": "r²SCAN+rVV10 with PAW at 450 eV, in the DFT code. The learned potential PET-MAD searched for the face's reconstruction and the film's placing, and DFT relaxed the lowest that it found, with the ceramic's lower half held and the film's outer layers rigid. There is no dipole correction. Each material's crystal and surface energy, and an insulator's band edges, were calculated once beforehand, and aren't among this design's timed runs.", "check_against_measurements": {"summary": "This method failed its check. On 45 pairs that would react, changes in the work of adhesion were 1.3 J/m² from those of liquid drops, mostly read at second hand, where 0.45 was allowed and predicting none gives 0.94. Under half of the large changes had the right sign. The drops' works were divided by 0.78, for temperature. A real drop lies on the products of its reaction, while this film lies on the unreacted crystal. The angle was not scored, and the height and any barrier are unchecked.", "properties": {}}, "work_of_adhesion_J_per_m2": 0.17, "work_to_part_J_per_m2": 0.17, "work_to_part_before_sides_relax_J_per_m2": 0.17, "work_to_part_by_PET_MAD_J_per_m2": 0.09, "given_back_as_sides_relax_J_per_m2": {"film": 0.0, "ceramic": 0.0}, "contact_angle_degrees": 157, "metal_surface_energy_J_per_m2": 1.99, "ceramic_surface_energy_mean_of_both_faces_J_per_m2": 1.27, "first_layer_above_highest_ceramic_atom_angstrom": 2.89, "first_layer_to_nearest_ceramic_atom": {"Be–F": {"least_angstrom": 3.04, "mean_angstrom": 3.37, "film_atoms": 16, "film_atoms_near_the_least": 11, "near_means_within_angstrom": 0.35}, "Be–Al": {"least_angstrom": 4.22, "mean_angstrom": 4.56, "film_atoms": 16, "film_atoms_near_the_least": 7, "near_means_within_angstrom": 0.35}}, "in_the_top_angstrom_of_a_cell_of_the_bare_face": "3 F", "area_angstrom2": 69.3, "film_principal_strains": [0.023, -0.0435], "angle_as_laid_between_film_shortest_in_plane_bond_and_face_shortest_repeat_degrees": 11.3, "k_mesh": [3, 3, 1], "electron_barrier_with_HSE06_edges_eV": 2.24, "ceramic_HSE06_gap_on_its_mesh_eV": 10.71, "barrier_range_over_the_middle_atoms_eV": 0.2, "barrier_definition": "The bulk's HSE06 conduction edge, lined up on the electrostatic potential at the slab's middle atoms, less the slab's r²SCAN+rVV10 Fermi level. The range is the span of those atoms' line-ups. That span is between single sites of a thin, relaxed slab, and isn't the mean's error. In 173 test designs the innermost atoms alone moved the mean by at most about 0.25 eV.", "bulk_HSE06_and_r2SCAN_edges_seconds_on_16_CPUs": 45, "crystals": ["AlF₃ is indexed in R-3c, with a = 4.802 Å, c = 12.491 Å, as DFT relaxed it. It started from the Crystallography Open Database's entry 1000467, which PET-MAD relaxed first."], "structure_relaxed_by_PET_MAD": {"cell_angstrom": [[-6.65, 4.994, 0.0], [-7.217, -4.994, 0.0], [0.0, 0.0, 29.028]], "elements": ["F", "F", "F", "F", "F", "F", "Al", "Al", "Al", "Al", "F", "F", "F", "F", "F", "F", "F", "F", "F", "F", "F", "F", "Al", "Al", "Al", "Al", "F", "F", "F", "F", "F", "F", "F", "F", "F", "F", "F", "F", "Al", "Al", "Al", "Al", "F", "F", "F", "F", "F", "F", "F", "F", "F", "F", "F", "F", "Al", "Al", "Al", "Al", "F", "F", "F", "F", "F", "F", "Be", "Be", "Be", "Be", "Be", "Be", "Be", "Be", "Be", "Be", "Be", "Be", "Be", "Be", "Be", "Be", "Be", "Be", "Be", "Be", "Be", "Be", "Be", "Be", "Be", "Be", "Be", "Be", "Be", "Be", "Be", "Be", "Be", "Be", "Be", "Be", "Be", "Be", "Be", "Be", "Be", "Be", "Be", "Be", "Be", "Be", "Be", "Be", "Be", "Be", "Be", "Be", "Be", "Be", "Be", "Be", "Be", "Be", "Be", "Be", "Be", "Be", "Be", "Be"], "positions_angstrom": [[-3.936, 0.872, 5.5], [-10.87, 0.872, 5.5], [-6.182, 4.122, 5.5], [-6.466, -0.872, 5.5], [-1.734, 0.0, 6.392], [-8.668, 0.0, 6.392], [-6.637, 4.937, 6.85], [-6.921, -0.057, 6.85], [-3.481, 0.057, 6.85], [-10.415, 0.057, 6.85], [-5.201, -0.0, 7.476], [-12.135, -0.0, 7.476], [-7.426, -3.464, 7.646], [-7.142, 1.531, 7.646], [-10.193, -1.53, 7.646], [-3.259, -1.53, 7.646], [-7.367, -1.031, 8.249], [-7.084, 3.963, 8.249], [-3.035, 1.031, 8.248], [-9.968, 1.031, 8.248], [-5.059, 2.497, 8.707], [-5.343, -2.497, 8.707], [-10.549, -2.469, 9.167], [-3.616, -2.469, 9.167], [-7.069, -2.525, 9.167], [-6.786, 2.47, 9.167], [-8.809, -2.497, 9.636], [-8.526, 2.497, 9.636], [-6.526, 0.996, 10.129], [-6.81, -3.998, 10.129], [-10.808, -0.996, 10.129], [-3.874, -0.996, 10.129], [-3.714, 1.537, 10.66], [-10.648, 1.539, 10.66], [-6.406, 3.457, 10.66], [-6.689, -1.539, 10.66], [-1.733, 0.001, 11.121], [-8.666, 0.003, 11.116], [-6.642, 4.968, 11.561], [-6.927, -0.03, 11.56], [-3.475, 0.028, 11.561], [-10.408, 0.029, 11.557], [-5.201, -0.003, 12.052], [-12.133, -0.0, 12.05], [-7.52, -3.527, 12.511], [-7.234, 1.466, 12.503], [-10.09, -1.466, 12.5], [-3.165, -1.465, 12.512], [-7.29, -0.948, 13.132], [-7.004, 4.05, 13.13], [-3.113, 0.949, 13.127], [-10.046, 0.944, 13.124], [-5.056, 2.5, 13.258], [-5.343, -2.496, 13.284], [-10.551, -2.446, 13.876], [-3.614, -2.458, 13.884], [-7.07, -2.544, 13.89], [-6.777, 2.453, 13.875], [-8.813, -2.498, 14.396], [-8.52, 2.488, 14.384], [-11.021, -1.654, 15.257], [-4.069, -1.703, 15.288], [-6.304, 1.688, 15.269], [-6.614, -3.324, 15.28], [-14.693, 1.89, 18.07], [-12.567, 0.948, 18.075], [-10.46, 0.019, 18.093], [-14.993, 4.073, 18.09], [-16.49, 0.639, 18.097], [-14.375, -0.3, 18.095], [-12.265, -1.236, 18.094], [-16.794, 2.817, 18.061], [-18.3, -0.61, 18.085], [-16.17, -1.546, 18.091], [-14.07, -2.478, 18.067], [-18.6, 1.569, 18.1], [-20.102, -1.855, 18.075], [-17.977, -2.801, 18.061], [-15.874, -3.731, 18.09], [-20.41, 0.322, 18.083], [-15.964, 1.857, 19.935], [-13.849, 0.924, 19.925], [-11.736, -0.014, 19.938], [-16.272, 4.042, 19.93], [-17.765, 0.607, 19.943], [-15.652, -0.327, 19.941], [-13.541, -1.262, 19.94], [-18.075, 2.792, 19.931], [-19.572, -0.637, 19.939], [-17.458, -1.577, 19.926], [-15.343, -2.512, 19.934], [-19.883, 1.548, 19.928], [-14.158, 3.109, 19.932], [-12.042, 2.171, 19.925], [-17.15, -3.762, 19.94], [-21.686, 0.296, 19.937], [-14.68, 1.896, 21.744], [-12.567, 0.96, 21.744], [-10.453, 0.024, 21.744], [-14.99, 4.082, 21.744], [-16.485, 0.648, 21.744], [-14.371, -0.288, 21.744], [-12.258, -1.225, 21.744], [-16.794, 2.833, 21.744], [-18.289, -0.601, 21.744], [-16.176, -1.537, 21.744], [-14.062, -2.473, 21.744], [-18.598, 1.584, 21.744], [-20.094, -1.849, 21.744], [-17.98, -2.786, 21.744], [-15.866, -3.722, 21.744], [-20.403, 0.336, 21.744], [-15.986, 1.792, 23.528], [-13.873, 0.856, 23.528], [-11.759, -0.08, 23.528], [-16.296, 3.977, 23.528], [-17.791, 0.544, 23.528], [-15.677, -0.392, 23.528], [-13.564, -1.329, 23.528], [-18.1, 2.729, 23.528], [-19.595, -0.705, 23.528], [-17.482, -1.641, 23.528], [-15.368, -2.577, 23.528], [-19.904, 1.48, 23.528], [-14.182, 3.041, 23.528], [-12.068, 2.105, 23.528], [-17.172, -3.826, 23.528], [-21.709, 0.232, 23.528]]}, "structure_relaxed_by_DFT": {"cell_angstrom": [[-6.65, 4.994, 0.0], [-7.217, -4.994, 0.0], [0.0, 0.0, 29.028]], "elements": ["F", "F", "F", "F", "F", "F", "Al", "Al", "Al", "Al", "F", "F", "F", "F", "F", "F", "F", "F", "F", "F", "F", "F", "Al", "Al", "Al", "Al", "F", "F", "F", "F", "F", "F", "F", "F", "F", "F", "F", "F", "Al", "Al", "Al", "Al", "F", "F", "F", "F", "F", "F", "F", "F", "F", "F", "F", "F", "Al", "Al", "Al", "Al", "F", "F", "F", "F", "F", "F", "Be", "Be", "Be", "Be", "Be", "Be", "Be", "Be", "Be", "Be", "Be", "Be", "Be", "Be", "Be", "Be", "Be", "Be", "Be", "Be", "Be", "Be", "Be", "Be", "Be", "Be", "Be", "Be", "Be", "Be", "Be", "Be", "Be", "Be", "Be", "Be", "Be", "Be", "Be", "Be", "Be", "Be", "Be", "Be", "Be", "Be", "Be", "Be", "Be", "Be", "Be", "Be", "Be", "Be", "Be", "Be", "Be", "Be", "Be", "Be", "Be", "Be", "Be", "Be"], "positions_angstrom": [[-3.936, 0.872, 5.5], [-10.87, 0.872, 5.5], [-6.182, 4.122, 5.5], [-6.466, -0.872, 5.5], [-1.734, 0.0, 6.392], [-8.668, 0.0, 6.392], [-6.637, 4.937, 6.85], [-6.921, -0.057, 6.85], [-3.481, 0.057, 6.85], [-10.415, 0.057, 6.85], [-5.201, -0.0, 7.476], [-12.135, -0.0, 7.476], [-7.426, -3.464, 7.646], [-7.142, 1.531, 7.646], [-10.193, -1.53, 7.646], [-3.259, -1.53, 7.646], [-7.367, -1.031, 8.249], [-7.084, 3.963, 8.249], [-3.035, 1.031, 8.248], [-9.968, 1.031, 8.248], [-5.059, 2.497, 8.707], [-5.343, -2.497, 8.707], [-10.549, -2.469, 9.167], [-3.616, -2.469, 9.167], [-7.069, -2.525, 9.167], [-6.786, 2.47, 9.167], [-8.809, -2.497, 9.636], [-8.526, 2.497, 9.636], [-6.526, 0.996, 10.129], [-6.81, -3.998, 10.129], [-10.808, -0.996, 10.129], [-3.874, -0.996, 10.129], [-3.71, 1.526, 10.635], [-10.644, 1.527, 10.635], [-6.406, 3.468, 10.634], [-6.69, -1.527, 10.634], [-1.734, -0.002, 11.101], [-8.667, -0.001, 11.098], [-6.646, 4.962, 11.576], [-6.931, -0.033, 11.576], [-3.471, 0.031, 11.577], [-10.404, 0.031, 11.575], [-5.201, 0.0, 12.029], [-12.134, 0.0, 12.028], [-7.523, -3.525, 12.48], [-7.238, 1.468, 12.481], [-10.095, -1.469, 12.481], [-3.167, -1.466, 12.491], [-7.286, -0.967, 13.101], [-7.001, 4.029, 13.101], [-3.116, 0.965, 13.103], [-10.046, 0.962, 13.1], [-5.058, 2.498, 13.246], [-5.343, -2.498, 13.251], [-10.554, -2.433, 13.878], [-3.619, -2.442, 13.882], [-7.065, -2.564, 13.881], [-6.779, 2.433, 13.877], [-8.809, -2.498, 14.364], [-8.523, 2.497, 14.362], [-11.028, -1.533, 15.174], [-4.098, -1.577, 15.203], [-6.304, 1.526, 15.172], [-6.596, -3.473, 15.171], [-14.695, 1.877, 18.085], [-12.572, 0.936, 18.081], [-10.463, 0.005, 18.093], [-14.998, 4.059, 18.088], [-16.496, 0.625, 18.096], [-14.38, -0.314, 18.093], [-12.273, -1.248, 18.099], [-16.8, 2.807, 18.09], [-18.302, -0.622, 18.09], [-16.179, -1.561, 18.094], [-14.075, -2.492, 18.096], [-18.604, 1.558, 18.103], [-20.107, -1.87, 18.101], [-17.987, -2.814, 18.099], [-15.879, -3.744, 18.097], [-20.412, 0.309, 18.09], [-15.95, 1.883, 19.949], [-13.835, 0.951, 19.938], [-11.722, 0.014, 19.947], [-16.257, 4.07, 19.944], [-17.752, 0.636, 19.953], [-15.639, -0.3, 19.948], [-13.528, -1.234, 19.954], [-18.062, 2.822, 19.944], [-19.558, -0.61, 19.95], [-17.444, -1.548, 19.941], [-15.332, -2.485, 19.95], [-19.867, 1.575, 19.943], [-14.147, 3.137, 19.948], [-12.03, 2.199, 19.947], [-17.135, -3.735, 19.952], [-21.672, 0.324, 19.946], [-14.685, 1.896, 21.772], [-12.572, 0.96, 21.772], [-10.458, 0.024, 21.772], [-14.994, 4.081, 21.772], [-16.49, 0.648, 21.772], [-14.376, -0.289, 21.772], [-12.262, -1.225, 21.772], [-16.799, 2.833, 21.772], [-18.294, -0.601, 21.772], [-16.18, -1.537, 21.772], [-14.067, -2.474, 21.772], [-18.603, 1.584, 21.772], [-20.098, -1.849, 21.772], [-17.985, -2.786, 21.772], [-15.871, -3.722, 21.772], [-20.408, 0.336, 21.772], [-15.991, 1.792, 23.556], [-13.878, 0.856, 23.556], [-11.764, -0.08, 23.556], [-16.3, 3.977, 23.556], [-17.796, 0.544, 23.556], [-15.682, -0.393, 23.556], [-13.568, -1.329, 23.556], [-18.105, 2.729, 23.556], [-19.6, -0.705, 23.556], [-17.486, -1.641, 23.556], [-15.373, -2.578, 23.556], [-19.909, 1.48, 23.556], [-14.187, 3.041, 23.556], [-12.073, 2.104, 23.556], [-17.177, -3.826, 23.556], [-21.714, 0.232, 23.556]]}, "notes_on_the_results": {"warnings": ["By PET-MAD's energies of known phases, these two would react, by 0.06 eV an atom. This is their contact before any new phase has grown."]}, "run_times": ["search of a film's placings with PET-MAD (128 atoms): 65 s on 16 vCPUs (AMD EPYC).", "r²SCAN+rVV10 relaxation of a slab, 5 runs (64 to 128 atoms): 41 to 147 s each on 16 vCPUs (Intel Xeon).", "r²SCAN+rVV10 levels of a slab (128 atoms): 38 s on 16 vCPUs (Intel Xeon)."]}